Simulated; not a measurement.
{"property": "adsorption energy", "adsorbate": "CH4", "adsorbate_name": "methane", "adsorbate_formula": "CH4", "surface": "bare wurtzite ZnO(10-10)", "series": ["Adsorption of the hydrides of C, N, O and F on bare wurtzite ZnO(10-10), changing the element", "Adsorption of the fluoromethanes on bare wurtzite ZnO(10-10), changing the number of F", "Adsorption of compounds of C on bare wurtzite ZnO(10-10), changing the ligands", "Adsorption of the compounds MH4 on bare wurtzite ZnO(10-10), changing the central atom M", "Adsorption of CH4 on the bare nonpolar faces of hexagonal semiconductors, changing the compound", "Adsorption of CH4 on bare oxides, changing the oxide", "Adsorption of CH4 on wurtzite ZnO(10-10), changing how the surface is ended"], "definition": "The energy of the slab with one adsorbate, less those of the relaxed clean slab and the free adsorbate, so that a negative one means binding. It has no zero-point, thermal or spin–orbit term.", "method": "Plane-wave PAW DFT, with a dipole correction and Gaussian smearing of 0.01 eV, extrapolated to none. r²SCAN+rVV10 relaxed the slabs at a cutoff of 570 eV with the Γ point. rev-vdW-DF2, RPBE-D3, HSE06-D3 and ωB97M-V are self-consistent single points on those structures, at 510 eV (570 for ωB97M-V). D3 is the dftd3 library's, with zero damping for RPBE and Becke–Johnson damping for HSE06. The free adsorbate is in a box, at Γ. The DFT code's cutoffs are the middle of a smooth edge, and its single points have its search for lower electronic states. The slab's runs have no spin, and that with the adsorbate was tested for a magnetic state.", "slab": "The slab was cut from the bulk crystal, with 4 bilayers, of which the lowest 2 are held. Its back is bare and relaxed. Its cell has 64 Zn and 64 O, and one adsorbate on one side, which is 0.75 per nm².", "search": "The learned potential PET-MAD with D3 proposed poses from 80 starts and 48 further moves. DFT took a few steps in 10 trials, and went on to relax 4. The search was for the whole molecule, and didn't look for its reactions, whose products may lie much lower. Starts were put in contact, so a barrier may lie between the gas and a structure here.", "known_errors": "Against 25 measured energies of small molecules on bare MgO, TiO₂ and ZnO, r²SCAN+rVV10 passed our check. It missed them by 0.12 eV on average (20% of their mean), always binding too strongly, and changes between like cases by 0.08 eV (23%). The other methods' errors in the energies were 9% in rev-vdW-DF2, 17% in RPBE-D3, 24% in HSE06-D3 and 19% in ωB97M-V. In 76 adsorptions of molecules on silicon and, less often, its oxide and nitride, mostly weak ones, the mean differences from our values corrected to CCSD(T) were 8% (0.05 eV) for r²SCAN+rVV10, 10% for rev-vdW-DF2, 12% for ωB97M-V, 15% for RPBE-D3 and 17% for HSE06-D3. In 70 random cases, two searches that were at least as thorough as this one differed by over 0.05 eV in five (by up to 1.2 eV, or about 50%), and in a sixth only one of them found a minimum with the molecule whole. So a lower structure is missed in a few per cent or more. In 25 cases, 1.3 to 2 times the area moved the energy by 0.02 eV on average (1%), and 0.19 at most. In 27 cases on nine crystalline faces, a slab half as thick again moved it by 0.01 eV on average (1%) and 0.08 at most, but on rutile TiO₂(110) the thickness moved it by up to 0.3 eV (12%).", "adsorption_energy_eV": {"r²SCAN+rVV10": -0.32, "rev-vdW-DF2": -0.22, "RPBE-D3": -0.3, "HSE06-D3": -0.3, "ωB97M-V": -0.3}, "agreement": "The 5 functionals agree on the sign. They span 0.10 eV, or 31% of r²SCAN+rVV10's value.", "in_r²SCAN+rVV10": {"geometry": {"about": "A bond here is a distance within 0.4 Å of the sum of two covalent radii, or 0.3 Å with H.", "binding": "No atom of it is within bonding distance of the surface, and it has no ordinary hydrogen bond.", "pair_that_comes_nearest_to_a_bond_ang": {"adsorbate C to surface Zn": 2.72}, "height_of_its_lowest_C_over_the_outermost_O_ang": 2.24, "its_most_changed_bonds_free_and_adsorbed_ang": {"C–H": [[1.087, 1.096], [1.087, 1.095], [1.088, 1.089], [1.088, 1.089]]}, "largest_move_in_the_slab_but_for_H_ang": {"Zn": 0.1}, "shortest_distance_to_its_periodic_images_ang": 8.69}, "parts_of_the_energy_eV": {"straining_the_slab": 0.02, "straining_the_adsorbate": 0.02, "joining_the_two_in_those_shapes": -0.36}, "rVV10's_term_within_the_whole_eV": -0.13, "bader_charges_e": {"net_on_the_adsorbate's_atoms": 0.02}, "dipole_of_the_free_adsorbate_debye": 0.0, "shift_of_the_vacuum_level_on_adsorption_eV": -0.22, "vibrations": {"about": "Harmonic and unscaled. The slab is fixed. Modes against the surface are rough, and those under 100 cm⁻¹ aren't listed.", "free_per_cm": [3151, 3149, 3149, 3031, 1561, 1561, 1326, 1325, 1325], "adsorbed_per_cm": [3143, 3104, 3069, 2965, 1563, 1552, 1351, 1327, 1279, 262, 151, 128, 102], "change_of_zero_point_energy_on_adsorption_eV": 0.03}, "structure": {"about": "In Å, from the slab's nearest atom, with z along the outward normal.", "cell_ang": [[12.903, 0.0, 0.0], [0.0, 10.392, 0.0], [0.0, 0.0, 26.0]], "adsorbate": ["C -0.63 -0.87 2.49", "H -0.07 -1.53 1.82", "H -0.23 -1.02 3.49", "H -1.68 -1.18 2.47", "H -0.55 0.19 2.25"], "nearest_atoms_of_the_slab": ["Zn 0.00 0.00 0.00", "O 0.01 -3.37 0.25", "O 0.01 1.84 0.25", "O -1.60 -0.79 -0.72", "Zn -1.60 -2.75 -0.57", "O 1.61 -0.79 -0.70", "Zn 1.63 -2.75 -0.57", "Zn -3.21 0.03 -0.10", "O -3.21 -3.35 0.26", "O -3.21 1.83 0.26", "Zn -1.60 2.44 -0.57"]}}, "orbital_levels_from_the_vacuum_eV": {"about": "A thin slab's edges differ from a thick crystal's, and may be those of either face. An empty level within 1.2 eV of the vacuum is left out.", "r²SCAN+rVV10": {"clean_slab_over_the_whole_zone": {"highest_filled": -5.9, "lowest_empty": -4.64}, "free_adsorbate": {"highest_filled": -9.78}, "with_the_adsorbate_on_the_mesh": {"highest_filled": -5.68, "lowest_empty": -4.41, "shares_of_those_on_the_adsorbate": [0.0, 0.01]}}, "HSE06": {"clean_slab_over_the_whole_zone": {"highest_filled": -6.7, "lowest_empty": -4.16}, "free_adsorbate": {"highest_filled": -10.58}, "with_the_adsorbate_on_the_mesh": {"highest_filled": -6.51, "lowest_empty": -3.95, "shares_of_those_on_the_adsorbate": [0.0, 0.01]}}}, "runs_below": "They are those on the slab with its adsorbate, and any that ran out of memory. The references' had like inputs, and are left out with their warnings. The first steps were stopped after six on purpose, which the DFT code can call a failure.", "run_times": ["search for poses with the learned potential PET-MAD-S 1.6.0 and D3 (133 atoms): 663 s on 16 vCPUs (Intel Xeon).", "r²SCAN+rVV10 first steps from several poses in the DFT code, 3 runs (133 atoms): 167 to 388 s each on 8 vCPUs (AMD EPYC).", "r²SCAN+rVV10 relaxation, 3 runs (133 atoms): 38 to 42 s each on 8 vCPUs (AMD EPYC).", "r²SCAN+rVV10 forces at displaced structures, for vibrations, in the DFT code (133 atoms): 939 s on 8 vCPUs (AMD EPYC).", "r²SCAN+rVV10 single point, 2 runs (133 atoms): 155 to 208 s each on 8 vCPUs (AMD EPYC).", "rev-vdW-DF2 and RPBE single points (133 atoms): 87 s on 8 vCPUs (Intel Xeon).", "HSE06 single point (133 atoms): 15 s on one H200.", "ωB97M-V single point (133 atoms): 24 s on one H200."]}